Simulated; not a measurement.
{"formula": "Na4HgP2", "space_group": "R-3m", "property": "point defect", "of": {"defect": "Na vacancy", "site": ["Na", "6c", 0, 0, 0.4019]}, "method": {"name": "HSE06 supercell at one k-point, with the atoms held where r²SCAN+rVV10 left them after a search in PBEsol, and corrected for its size", "program": "VASP 6.6.1, with our DFT code for the band gap and the permittivities, our DFT code for the step to the valence-band top, and pydefect 0.10.1 for the correction", "known_error": "This sort of defect wasn't checked systematically, but donors' levels deeper than 0.1 eV were 0.3 eV from measured ones on average, and anion vacancies' 0.5 eV; it binds localised holes less deeply than our study in r²SCAN, by up to 2 eV in the widest gaps. Any check of this hybrid's levels against measurement, here or in the notes, used r²SCAN's step from the supercell's highest filled level to the valence-band top. None was repeated with the hybrid's own step, which is used here. That step is calculated in our DFT code, and is taken to be the same in VASP."}, "notes": ["The remaining notes are on the crystal's structure and ground state.", "Without spin–orbit coupling, a narrow gap in r²SCAN+rVV10 of a compound of Sb, Te, Hg or Tl can be too wide as well as too narrow."], "caution": "Some of these results are doubtful; see the notes after them.", "values": {"host_band_gap_eV": 1.58, "stable_charges": [0, -1], "further_charges_may_be_stable": true, "transition_levels": [{"charges": "0/-1", "above_valence_band_eV": null, "below_conduction_band_eV": null}]}, "structure": {"cell": {"a": 4.949, "c": 25.442}, "sites": [["Na", "6c", 0, 0, 0.2066], ["Na", "6c", 0, 0, 0.4019], ["Hg", "3a", 0, 0, 0], ["P", "6c", 0, 0, 0.0937]], "relaxed_in": "r²SCAN+rVV10", "starting_structure": "a measured one from the Crystallography Open Database"}, "ground_state": {"method": "r²SCAN+rVV10", "program": "our DFT code", "energy_above_hull_meV_per_atom": 0, "magnetic_order": "none"}, "notes_on_the_results": {"notes": ["Charges from +1 to −1 were calculated, in a supercell of 56 atoms whose images lie 9.9 Å apart. There, at one mean-value k-point, away from Γ, VASP relaxed ten defect structures with PBEsol, and then, with r²SCAN+rVV10, the best at each charge that the defect held. A relaxation stops, often at its first step in the second functional, once it is predicted to gain under 4 meV more in the first or 8 meV in the second, and that gain is counted. One that runs out of steps may have up to 50 meV left. The size correction (after Kumagai and Oba) uses a static permittivity of 6.9 to 11.9 by axis. Of two sites it is on the one that is lowest at a charge of −1, by 0.05 eV in PBEsol. Its other charges were started only there, and on another site its levels may differ.", "VASP then ran HSE06 on three of the defect's structures and on the perfect cell, with the atoms held. Those are the states that were stable in r²SCAN or might become so, and the hybrid hasn't tested any other charge. The valence-band top is the perfect cell's highest level, moved by HSE06's own step from its k-point to the true top, and the gap of 1.6 eV is HSE06's by our DFT code. These values leave out spin–orbit coupling, which narrows the ground state's gap by 0.06 eV. The step from the perfect cell's highest filled level to the valence-band top is 0.16 eV, by two HSE06 runs in our DFT code on r²SCAN+rVV10's structures: the perfect supercell at its one k-point, and the crystal's own cell on a k-mesh. Having only one k-point shifts that level, usually downwards through the exact exchange, and counting the step from it cancels that error.", "As the Fermi level rises through the gap, the defect's charge goes from 0 to −1. (0/−1) isn't settled: at a charge of 0, the study in r²SCAN, with self-interaction taken out, traps its hole, and the hybrid binds it less than that study does, and by under 0.6 eV if at all, on a structure from that study. It isn't known whether the defect can turn positive.", "Counting from the valence-band top, the study from r²SCAN+rVV10's energies, in the same gap, has (0/−1) at 0.73 eV. That study's energy at a charge of 0 isn't plain r²SCAN's, whose self-interaction tends to spread a carrier. The trapped hole's energy is taken from its orbital, as calculated in the same structure without that carrier.", "At a charge of −1, its 3 nearest P (at first 2.93 Å away) move about 0.15 Å outwards, its 3 nearest Na (at first 3.22 Å away) move about 0.45 Å inwards, and its 3 nearest Hg (at first 3.35 Å away) move about 0.05 Å inwards.", "With self-interaction taken out, the study in r²SCAN traps a hole 0.73 eV from the valence-band top, at a charge of 0. Methods can differ by half an eV or more on such a carrier, even on one structure.", "These further numbers aren't settled. A state at a charge of 0 isn't counted, since a carrier is bound less than in r²SCAN with its self-interaction taken out. If it is counted, then by HSE06's own states, at 0 and −1, (0/−1) lies 0.35 eV above the valence-band top.", "No starting structure put a second hole into the first one's distortion, so a state with two may lie lower than any here, which would deepen its level or add one."]}, "run_times": {"this_property": ["Our DFT code, r²SCAN single point, 2 runs (7 atoms): 5 s (50 k-points) and 8 s (256 k-points) on 4 vCPUs (AMD EPYC).", "Our DFT code, r²SCAN single point with band energies, 4 runs (7 atoms, 50 k-points): from 6 s (bands at 19 k-points) to 8 s (bands at 56 k-points) on 4 vCPUs (AMD EPYC), summing to 28 s.", "Our DFT code, HSE06 single point with band energies (7 atoms, 108 k-points, bands at 3 k-points): 36 s on 16 vCPUs (Intel Xeon).", "Our DFT code, r²SCAN single point with band energies (7 atoms, 108 k-points, bands at 4 k-points): 7 s on 4 vCPUs (Intel Xeon).", "Our DFT code, r²SCAN DFPT Γ-point phonons, permittivity and Born charges with their ground state (7 atoms, 108 k-points, further k-points of its own for the field's response): 50 s on 16 vCPUs (Intel Xeon).", "pydefect, finite-size charge corrections, 15 runs: 2 to 3 s each on 4 vCPUs, summing to 40 s.", "Our DFT code, HSE06 single point of the perfect supercell for the step to the valence-band top (56 atoms, 1 k-point): 33 s on 16 vCPUs (Intel Xeon).", "Our DFT code, HSE06 single point with band edges for the step to the valence-band top (7 atoms, 108 k-points): 53 s on 16 vCPUs (Intel Xeon).", "Its runs, timed or not, include those on the perfect crystal, and the semilocal search for the defect's structures."]}}